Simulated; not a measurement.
{"formula": "MnSeO4·H2O", "space_group": "C2/c", "property": "relaxed structure and formation energy", "method": {"name": "r²SCAN+U (U = 1.7 eV on Mn)", "program": "dft", "known_error": "On oxides and halides with a U in our tests, it missed measured formation enthalpies by 0.03 eV per atom and volumes by 1% on average. Its competing phases and elements may have used one too. Put on one zero, their energies agreed within 0.13 meV per atom in nine of ten, but about one magnetic run in fifty ended in another state."}, "notes": ["A learned potential took the relaxation's first steps, and DFT finished it. No distortion of lower symmetry was looked for, except any that an order of spins or orbitals brings, so the crystal may be unstable against one.", "The hull is built from a list of measured and predicted phases of these elements, in the same method. Most of those were relaxed by a learned potential and then loosely by DFT, which in a few left the potential's cell as it was.", "The energies of the metals with a U, and of O₂, F₂ and Cl₂, each have a shift that is fitted to measured formation enthalpies.", "The formation energy leaves out zero-point energy, which matters with so much hydrogen.", "A label such as O1 counts that element's sites, in the structure's order.", "The formation energy is relative to Mn's fitted energy, H₂ molecules, trigonal Se and O₂'s fitted energy.", "Our list of phases has no other structure of this formula, so none was compared.", "Its gap is called direct or indirect in the zone of the magnetic cell, which is twice as large as the crystal's primitive cell and folds its bands.", "In our tests on oxides of divalent Mn or Ni, the gap in r²SCAN with a U was mostly too narrow, by up to 1.8 eV.", "r²SCAN+U can choose the wrong magnetic order, or give one to a crystal that really has none."], "values": {"formation_energy_eV_per_atom": -1.254, "energy_above_hull_meV_per_atom": 22, "band_gap_eV": 2.72, "gap_is_direct": false, "least_direct_gap_eV": 2.82, "density_g_per_cm3": 3.45, "volume_Å3_per_atom": 11.55, "magnetic_order": "antiferromagnetic", "kind_of_order_is_decided_in_this_method": true, "net_moment_μB_per_formula_unit": 0.0, "dimensions_of_bonding": 3, "is_polar": false, "nearest_neighbours_Å": {"H–O": 0.99, "Se–O": 1.64, "Mn–O": 2.11}, "neighbours": {"Mn": "6 O (2 at 2.11, 2 at 2.15 and 2 at 2.30 Å) [MnO₆ octahedron, angles 84 to 96°]", "H": "1 O at 0.99 Å, facing 1 O at 1.77 Å (O–H···O 161°)", "Se": "4 O (2 at 1.64 and 2 at 1.66 Å) [SeO₄ tetrahedron]", "O1": "2 H at 0.99 Å (108° apart) and 2 Mn at 2.30 Å (Mn–O–Mn 120°)", "O2": "1 Se at 1.64 Å and 1 Mn at 2.11 Å (Se–O–Mn 134°)", "O3": "1 Se at 1.66 Å and 1 Mn at 2.15 Å (Se–O–Mn 127°)"}, "shortest_distances_of_other_pairs_Å": {"Mn–Mn": 3.98}, "lowest_mixture_of_other_formulas": [{"formula": "Mn(SeO3)2", "space_group": "P2_1/c", "share_of_atoms": 0.5, "formation_energy_eV_per_atom": -1.211, "structure_is_from": "the Materials Project"}, {"formula": "H2O", "space_group": "Cmc2_1", "share_of_atoms": 0.333, "formation_energy_eV_per_atom": -1.094, "structure_is_from": "the Materials Project"}, {"formula": "MnO2", "space_group": "P4_2/mnm", "share_of_atoms": 0.167, "formation_energy_eV_per_atom": -1.836, "structure_is_from": "the Materials Project"}], "energy_above_that_mixture_meV_per_atom": 22}, "measured": ["Measured: density 3.48 g/cm³ (kieserite type, X-ray density)."], "structure": {"cell": {"a": 7.106, "b": 8.265, "c": 7.884, "beta": 116.13}, "sites": [["Mn", "4c", 0.25, 0.25, 0], ["H", "8f", 0.0834, 0.0411, 0.7076], ["Se", "4e", 0, 0.4137, 0.25], ["O", "4e", 0, 0.8886, 0.25], ["O", "8f", 0.0119, 0.3017, 0.0836], ["O", "8f", 0.2109, 0.4695, 0.8408]], "relaxed_in": "r²SCAN+U (U = 1.7 eV on Mn)", "before_relaxation": {"source": "a calculated one from the Materials Project", "space_group": "C2/c", "cell": {"a": 7.136, "b": 8.448, "c": 8.047, "beta": 115.49}, "sites": [["Mn", "4c", 0.25, 0.25, 0], ["H", "8f", 0.0862, 0.0439, 0.7095], ["Se", "4e", 0, 0.4165, 0.25], ["O", "4e", 0, 0.8865, 0.25], ["O", "8f", 0.0144, 0.3041, 0.086], ["O", "8f", 0.2131, 0.4674, 0.8402]]}}, "notes_on_the_results": {"notes": ["Through its 6 O, Mn shares corners with 2 Mn (Mn–O–Mn 120°) and 4 Se. Through its 4 O, Se shares corners with 4 Mn.", "The relaxed crystal is itself among the listed phases, one from the Materials Project, and the Materials Project or the COD lists a sample in its space group.", "Occupations of the d shells' natural orbitals, out of 1 for each spin, with U = 1.7 eV on Mn: Mn, majority 1.00 × 3, 0.99, 0.98 and minority 0.09, 0.07, 0.03, 0.02 × 2."]}, "run_times": {"relaxation_and_ground_state": ["r²SCAN+U single point, 4 runs (18 atoms, spin-polarised): from 13 s (48 k-points, light settings) to 18 s (45 k-points) on 4 vCPUs (AMD EPYC), summing to 61 s.", "r²SCAN+U single point, 10 runs (spin-polarised): from 6 s (36 atoms, 24 k-points, light settings) to 29 s (36 atoms, 120 k-points) on 16 vCPUs (AMD EPYC), summing to 2.3 min.", "r²SCAN+U relaxation (18 atoms, 45 k-points, spin-polarised, 8 steps): 13 s on 16 vCPUs (AMD EPYC).", "r²SCAN+U single point with band energies, 2 runs (36 atoms, 120 k-points, spin-polarised): 27 s (bands at 10 k-points) and 49 s (bands at 71 k-points) on 16 vCPUs (AMD EPYC).", "Together these used 65 vCPU-minutes."]}}